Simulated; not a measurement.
{"material": "amorphous Zr₂Al₂O₇", "defect": "H in place of O", "method": "These results are calculated by density functional theory, in the hybrid HSE06 unless a key names another functional. The film is modelled by 6 periodic cells, with no surface, which were chosen from 8 for a low energy and a wide gap. First the learned potential PET-MAD-S 1.6 quenched them from the melt at about 60 K/ps, with springs to keep hot anions from pairing. r²SCAN then aged each by keeping whichever of over 100 local disturbances lowered it, and r²SCAN+rVV10 relaxed it to zero stress. Plain r²SCAN then relaxed its atoms once more. Each site is a random O atom of a cell. The film only relaxes about the defect, and isn't melted or annealed with it, so an impurity that was there during growth may be bonded otherwise. Our plane-wave PAW DFT code relaxed each charge at fixed volume and spin, first in r²SCAN (500 eV) from distorted starts and from the neighbouring charges' structures, and then in HSE06 (450 eV) from the best of those, at Γ. Spin–orbit coupling and zero-point motion are left out. Charged cells have Kumagai and Oba's correction, and vertical levels that of Gake et al., both in our own code, with the film's dielectric constants from perturbation theory in r²SCAN, at Γ in one to three of its cells.", "known_error": "In our tests, mostly on vacancies, H and main-group guests in oxides and nitrides, a site's thermodynamic level in HSE06 moved by 0.05 eV in VASP at the same structures (root mean square), by 0.2 in a cell four times as large, and by 0.2 with 60% more starts, which moved a mean of six sites by 0.1. Most hardly moved, and a few by 1 eV or more. Those starts moved HSE06's vertical levels by 0.4 eV, and formation energies in both HSE06 and r²SCAN by 0.2, apart from two sites in Si₃N₄. Where we compared them, HSE06's gaps of such cells lay from about 1.5 eV under measured ones (SiO₂ and AlN) to about 1 over (Nb₂O₅), so whether a level near an edge is in a real film's gap isn't settled.", "check_against_measurements": "In HSE06, eleven vertical levels in amorphous oxides were 0.9 eV from measured absorption, photoemission and detrapping energies (root mean square), which misses our bar of 0.6, though an absorption also has the attraction that these leave out. The error in a change was 1.2 eV, against 2.1 for predicting none. HSE06's thermodynamic levels in two silicate glasses failed against redox potentials in melts: under 80% of pairs were in order, and changes were worse than predicting none. A melt compensates each charge and these cells don't, and the errors follow the defect's charge, by about 1 eV for each unit.", "definitions": "A level is the Fermi level at which two relaxed charges are equal in energy, whatever barrier lies between them. A vertical level keeps the atoms of its first charge, and has no attraction between electron and hole. Each method's edges are its own highest filled and lowest empty levels of the same cell with nothing added. They can be tail states, and they and the film's own traps can lie on the miscoordinated atoms that a fast quench leaves. U is the level at which a charge gains an electron less that at which it loses one. It is given only at sites where every carrier is on or beside the defect, so its mean needn't be the difference of the mean levels. A carrier counts as spread if under about half of it lies in a sphere of 15 atoms' volume. So small a cell can't hold a shallow, hydrogen-like state. A state with no unpaired electron is spin-restricted. Each method has its own state of each charge, which is the lowest that it found, except that one with a spread carrier has to be 0.7 eV lower to count, and one with a carrier trapped elsewhere 0.5 eV. Charges that weren't tried can be lower, as the film itself can trap further carriers. A bond is any contact within 0.45 Å of the covalent radii's sum that no third atom bridges at over 80°. Formation energies have the Fermi level at the method's own valence edge, and exchange atoms with H₂ molecules and O₂ molecules. They leave out what the glass itself gained, where undoing the defect shows a gain. An atom's spin or share is that in its Voronoi cell.", "charges_tried": ["+1", "0", "−1"], "site": "5 of 6", "place_angstrom": [3.83, 6.16, 0.27], "bonds_of_the_O_that_was_there_in_r2scan": "Al at 1.82, Al at 1.88, Zr at 1.94 Å", "the_host_cells_atoms_by_number_of_bonds_in_r2scan": {"Al": {"4": 6, "5": 8, "6": 6}, "O": {"2": 1, "3": 45, "4": 22, "5": 2}, "Zr": {"5": 1, "6": 5, "7": 12, "8": 2}}, "structure_before_relaxing_made_from_the_r2scan_host": {"lattice_angstrom": [[10.869, -0.009, 0.049], [-0.009, 10.993, -0.006], [0.049, -0.006, 10.431]], "positions_angstrom": {"Al1": [4.54, 2.2, 2.85], "Al2": [7.23, 6.58, 1.4], "Al3": [8.77, 4.85, 7.53], "Al4": [7.01, 7.08, 8.87], "Al5": [2.07, 6.8, 0.19], "Al6": [7.71, 7.57, 6.02], "Al7": [2.4, 2.73, 5.15], "Al8": [10.61, 6.17, 1.85], "Al9": [3.78, 3.19, 8.09], "Al10": [0.81, 1.35, 6.95], "Al11": [2.2, 9.69, 9.17], "Al12": [6.32, 4.21, 2.94], "Al13": [1.89, 7.08, 7.37], "Al14": [0.9, 4.27, 7.18], "Al15": [6.48, 4.08, 9.86], "Al16": [10.73, 0.27, 9.33], "Al17": [2.63, 1.6, 0.32], "Al18": [9.0, 5.16, 4.29], "Al19": [6.86, 0.26, 3.56], "Al20": [4.09, 6.06, 8.89], "O21": [10.3, 10.08, 3.22], "O22": [1.22, 5.75, 6.29], "O23": [7.69, 0.36, 1.95], "O24": [5.91, 7.18, 5.48], "O25": [10.47, 1.78, 8.33], "O26": [1.42, 1.98, 3.73], "O27": [4.53, 3.98, 2.56], "O28": [4.63, 10.39, 7.67], "O29": [9.18, 8.86, 5.87], "O30": [0.25, 7.78, 7.9], "O31": [10.21, 2.39, 2.43], "O32": [8.55, 1.32, 4.14], "O33": [1.42, 8.1, 5.55], "O34": [4.32, 8.1, 2.23], "O35": [5.29, 10.44, 3.0], "O36": [7.63, 3.9, 8.44], "O37": [5.32, 7.36, 8.68], "O38": [1.88, 6.07, 2.02], "O39": [0.51, 9.73, 10.02], "O40": [10.82, 4.63, 1.04], "O41": [3.54, 6.63, 4.18], "O42": [6.42, 0.64, 5.35], "O43": [9.19, 2.91, 10.43], "O44": [3.74, 6.48, 6.97], "O45": [0.26, 7.19, 0.34], "O46": [8.87, 6.48, 2.0], "O47": [2.47, 8.55, 0.35], "O48": [7.41, 9.53, 4.18], "O49": [6.85, 8.86, 7.02], "O50": [2.08, 10.28, 2.38], "O51": [0.95, 1.31, 10.34], "O52": [6.52, 2.17, 9.91], "O53": [3.2, 10.86, 10.04], "O54": [3.78, 2.18, 9.52], "O55": [10.35, 4.6, 8.26], "O56": [3.42, 3.81, 6.41], "O57": [3.84, 1.22, 1.6], "O58": [3.95, 1.98, 4.45], "O59": [6.32, 2.14, 3.16], "O60": [8.75, 4.31, 5.85], "O61": [2.49, 1.23, 6.31], "O62": [0.74, 2.95, 6.05], "O63": [5.01, 1.94, 7.36], "O64": [8.09, 3.92, 3.42], "O65": [10.67, 5.2, 3.64], "O66": [2.02, 3.2, 0.94], "O67": [2.32, 4.39, 4.16], "O68": [6.96, 5.92, 10.2], "O69": [0.12, 7.64, 2.97], "O70": [9.61, 9.98, 8.11], "O71": [7.2, 0.06, 8.56], "O72": [9.12, 0.4, 10.19], "O73": [4.91, 4.48, 8.81], "O74": [8.26, 1.65, 6.8], "O75": [1.89, 3.52, 8.45], "O76": [9.44, 9.06, 1.13], "O77": [2.25, 6.23, 8.94], "O78": [1.17, 10.76, 7.96], "O79": [8.04, 6.51, 7.5], "O80": [5.61, 10.26, 0.19], "O81": [6.89, 3.91, 1.23], "O82": [6.0, 4.2, 4.88], "O83": [10.73, 0.31, 5.83], "O84": [6.07, 6.02, 2.65], "O85": [2.76, 8.61, 7.89], "O86": [4.41, 9.47, 5.24], "O87": [7.09, 8.33, 1.95], "O88": [8.47, 6.82, 4.56], "O89": [7.97, 8.31, 9.63], "Zr90": [5.14, 0.71, 9.17], "Zr91": [10.55, 0.92, 3.88], "Zr92": [4.37, 0.57, 5.95], "Zr93": [3.9, 10.02, 1.46], "Zr94": [7.96, 10.5, 6.7], "Zr95": [8.28, 1.89, 8.83], "Zr96": [4.37, 5.26, 5.45], "Zr97": [0.68, 9.19, 1.63], "Zr98": [0.15, 9.37, 6.51], "Zr99": [9.99, 8.29, 9.5], "Zr100": [1.05, 3.66, 2.59], "Zr101": [7.61, 10.09, 0.36], "Zr102": [0.35, 3.29, 9.92], "Zr103": [8.88, 8.44, 3.13], "Zr104": [4.71, 8.46, 6.99], "Zr105": [7.42, 2.65, 5.23], "Zr106": [8.27, 2.4, 1.75], "Zr107": [3.98, 5.94, 2.19], "Zr108": [5.53, 8.5, 3.76], "Zr109": [1.43, 6.46, 4.34], "H110": [3.83, 6.16, 0.27]}}, "gap_in_hse06_ev": 4.98, "gap_in_r2scan_ev": 3.8, "levels": [{"charges": "+1/0", "above_valence_edge_in_hse06_ev": 4.34, "below_conduction_edge_in_hse06_ev": 0.64, "above_valence_edge_in_r2scan_ev": 3.48, "notes_on_hse06": ["Here the spin changes on the atoms beside the H, and hardly on the H itself."]}, {"charges": "0/−1", "above_valence_edge_in_hse06_ev": 4.25, "below_conduction_edge_in_hse06_ev": 0.73, "above_valence_edge_in_r2scan_ev": 3.41, "notes_on_hse06": ["Here the spin changes on the atoms beside the H, and hardly on the H itself."]}, {"charges": "+1/−1", "above_valence_edge_in_hse06_ev": 4.29, "below_conduction_edge_in_hse06_ev": 0.68, "above_valence_edge_in_r2scan_ev": 3.44}], "vertical_levels": [{"from_charge": "0", "to_charge": "+1", "above_valence_edge_in_hse06_ev": 3.23, "below_conduction_edge_in_hse06_ev": 1.75}, {"from_charge": "−1", "to_charge": "0", "above_valence_edge_in_hse06_ev": 2.35, "below_conduction_edge_in_hse06_ev": 2.63}], "u_by_charge_in_hse06_ev": {"0": -0.09}, "states_in_hse06": [{"charge": "+1", "unpaired_electrons": 0, "lowest_of_the_charges_tried_at_fermi_levels": "below 4.29 eV", "formation_energy_in_hse06_ev": 1.54, "formation_energy_in_r2scan_ev": 2.54, "correction_included_in_hse06_ev": 0.06, "bonds_of_the_added_H": "Al at 1.90, Zr at 1.99 Å", "unpaired_electrons_tried_in_either_method": [0], "starts": {"HSE06": 1, "r²SCAN": 7}, "largest_force_ev_per_angstrom": 0.026, "relaxed_positions_of_atoms_that_moved_over_0.15_angstrom": {"Al20": [4.13, 6.06, 8.7], "O24": [5.98, 7.33, 5.39], "O38": [2.0, 6.03, 1.86], "Zr96": [4.21, 5.07, 5.35]}}, {"charge": "0", "unpaired_electrons": 1, "carriers": "on or beside the defect", "formation_energy_in_hse06_ev": 5.87, "formation_energy_in_r2scan_ev": 6.01, "bonds_of_the_added_H": "Al at 1.86, Al at 1.94, Zr at 1.97 Å", "atoms_with_most_spin": [{"atom": "Zr107", "spin": 0.57, "from_the_added_atom_angstrom": 2.0, "bonds": "H at 1.97, O at 2.09, O at 2.15, O at 2.15, O at 2.18, O at 2.24 Å"}, {"atom": "H110", "spin": 0.13}], "other_minima": [{"uncorrected_energy_over_this_in_hse06_ev": -0.39, "unpaired_electrons": 1, "carriers": "some trapped elsewhere in the film"}], "unpaired_electrons_tried_in_either_method": [1], "starts": {"HSE06": 2, "r²SCAN": 9}, "largest_force_ev_per_angstrom": 0.041, "relaxed_positions_of_atoms_that_moved_over_0.15_angstrom": {"H110": [3.88, 6.3, 0.22]}}, {"charge": "−1", "unpaired_electrons": 0, "carriers": "on or beside the defect", "lowest_of_the_charges_tried_at_fermi_levels": "above 4.29 eV", "formation_energy_in_hse06_ev": 10.12, "formation_energy_in_r2scan_ev": 9.42, "correction_included_in_hse06_ev": 0.15, "bonds_of_the_added_H": "Al at 1.82, Zr at 1.88 Å", "other_minima": [{"uncorrected_energy_over_this_in_hse06_ev": -0.19, "unpaired_electrons": 2, "carriers": "some trapped elsewhere in the film"}, {"uncorrected_energy_over_this_in_hse06_ev": -0.06, "unpaired_electrons": 2, "carriers": "some trapped elsewhere in the film"}], "unpaired_electrons_tried_in_either_method": [0, 2], "starts": {"HSE06": 3, "r²SCAN": 15}, "largest_force_ev_per_angstrom": 0.022, "relaxed_positions_of_atoms_that_moved_over_0.15_angstrom": {"Al20": [4.22, 6.07, 9.48], "O33": [1.34, 8.16, 5.43], "O44": [3.67, 6.65, 6.66], "O68": [7.24, 5.89, 10.09], "O73": [4.92, 4.49, 9.04], "O77": [2.46, 6.27, 8.97], "Zr107": [4.0, 5.99, 2.01], "H110": [5.18, 6.21, 0.56]}}]}